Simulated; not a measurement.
{"property": "hyperfine couplings of a paramagnetic defect, as ESR and ENDOR would see them", "host": "wurtzite AlN", "formula": "AlN", "defect": "Sr on a site of Al", "symbol": "Sr_Al", "charge": 2, "spin_S": "3/2", "method": "Every coupling is calculated by DFT, and not measured, in the plane-wave PAW program VASP 6.6.1 (a patched build), with the tensors as in Szász, Hornos, Marsman and Gali (Phys. Rev. B 88, 075202). Each is under its method's name: the screened hybrid HSE06; DD-PBE0, an unscreened hybrid with a share of 1/ε∞ = 0.236 of exact exchange (with ε∞ from r²SCAN in our DFT code); the meta-GGA r²SCAN; or the GGA PBEsol. With less exact exchange a trapped carrier tends to spread further. The cell has 160 sites, on r²SCAN's lattice from our DFT code, with the Γ point alone, a cutoff of 400 eV and the PAW files Al_GW, N and Sr_sv_GW. The starting structure and the spin came from an earlier search over sites, shapes and spins, in r²SCAN and HSE06 in our DFT code. HSE06 relaxed it at that spin, aiming at forces under 0.05 eV/Å. Each method was then made self-consistent at that one structure and spin, from HSE06's orbitals. To show the one k-point's error, which is probably smaller in the hybrids, PBEsol was also run on a 2×2×2 Monkhorst–Pack mesh. The contact term includes VASP's perturbative term for the core's polarisation at N, which VASP finds with a GGA's potential in every method. It leaves out the frozen core's polarisation at Al and Sr. No zero-field splitting is given, since this method can't give one for spins on heavier atoms or on separate anions. The calculation is scalar-relativistic, with no spin–orbit coupling, and so has no g shift and no orbital term. It has no vibrations either. Nuclear spins, moments and abundances are from EasySpin's table, after Stone (IAEA INDC(NDS)-0658 and 0650).", "lab_check": "For nuclei other than transition-metal guests' own, the method passed its check against 73 measured couplings of 45 centres: HSE06's median error in a coupling's size was 7%, with 65 within 30%. DD-PBE0's was 7%, r²SCAN's 10% and PBEsol's 19%. HSE06's median error in 16 measured quadrupole couplings' sizes was 8%, and 58 of 71 centres had the point group of their source's model. Signs weren't checked, and many of the measured values were read from abstracts or from others' tables. Another 8 measured centres have no finished calculation.", "known_error": "In tests in HSE06 on a few centres, the largest coupling of the atom with the most spin changed by up to 7% in a cell twice as large (5 centres, in SiC, AlN, Si₃N₄ and HfO₂), by up to 3% with a higher cutoff and finer grids (9 centres), and by under 1% when relaxed further (10). In the first two of those tests, weaker couplings changed by up to 11% and 6%. All of those were at the Γ point. For five more centres in smaller cells of InGaZnO₄, In₂O₃ and ZnO, three of them at a mean-value point, the higher cutoff and finer grids changed none by over 4%. In narrower gaps the spin reaches further, and the errors are larger: for Se⁺ in Si, in PBEsol, 512 sites on a mesh changed the nearest Si's coupling by about 20%, and a weaker one by over a factor of two. Each PAW file was tested on a few small radicals or free ions, against all-electron X2C in PySCF in the same functional, with the coupling's operator by our own code. Each isotope below has VASP's error in a for the worst test with s-like spin, and for the worst with pure p or d spin, whose a comes from polarisation alone, where there was such a test. Those errors are percentages of the all-electron HSE06 value, and a positive one lies on the side away from zero. With p or d spin, much of r²SCAN's and PBEsol's difference from HSE06 in a is this error in the core's treatment, so b and the atoms' spins compare the functionals more fairly. The field gradients weren't tested in that way. Quadrupole couplings of B, Zn, Ga, Ge and In may be somewhat off. Searching 47 defects again, with three times the random moves, found a state that was over 0.1 eV lower at 5 of their 154 stable charges (3%), all in oxides.", "definitions": "Couplings are for H = S·A·I, with the state's whole spin S, and include the sign of the isotope's magnetic moment. The isotropic part a is the contact term. The axial part b is half of the dipolar principal value of largest size, so an axial tensor has a + 2b along its axis and a − b across it. At g = 2, 28.0 MHz splits a line by 1 mT. Vzz is the electric field gradient's principal value of largest size, and η is |Vxx − Vyy|/|Vzz|. In the methods other than HSE06, b and Vzz are from the principal values whose axes lie nearest to HSE06's. An atom's spin is the net spin, in electrons, of all the space that is nearer to it than to any other atom, so a vacancy's is shared among its neighbours. The parts by angular momentum are those within its PAW sphere, which misses much of a diffuse orbital and can take in some of a neighbour's. Places are in Å from the defect's middle. They and the axes are in the Cartesian frame of the primitive cell below. A small v is a vacancy.", "notes": ["Another state, with Sz = 1/2, was relaxed too, and in HSE06 lies 0.00 eV above this one, which is too close to tell which is the ground state. That one has opposed spins, and so is a mixture of spin states, whose own energies usually lie further apart.", "The quadrupole coupling of Al may be somewhat too small, through its PAW file."], "structure_in_HSE06": {"in_words": "One Sr lies on a 4-fold site of Al, with 5 N at 2.26 to 2.93 Å.", "atoms_as_element_x_y_z_spin": ["Sr 0.00 0.00 0.00 0.15", "N 1.88 1.10 -0.62 0.03", "N -1.83 1.19 -0.70 0.76", "N 0.11 -2.19 -0.71 0.76", "N 0.11 0.07 2.35 0.73"]}, "spin_on_all_atoms_by_element": {"HSE06": {"Al": -0.01, "N": 2.86, "Sr": 0.15}, "DD-PBE0": {"Al": -0.01, "N": 2.86, "Sr": 0.15}, "r²SCAN": {"Al": -0.01, "N": 2.87, "Sr": 0.15}, "PBEsol": {"Al": 0.05, "N": 2.8, "Sr": 0.15}, "PBEsol on the mesh": {"Al": 0.05, "N": 2.81, "Sr": 0.14}}, "isotopes": {"⁸⁷Sr": {"I": "9/2", "γ/2π_MHz/T": -1.851, "Q_barn": 0.305, "natural_abundance_percent": 7.0, "tests_on_radicals": {"with s-like spin": {"all_electron_a_in_HSE06_MHz": -405, "VASP's_error_percent": {"HSE06": -2, "r²SCAN": 24, "PBEsol": -1}}, "VASP's_error_in_b_in_HSE06_percent": 8}}, "¹⁴N": {"I": "1", "γ/2π_MHz/T": 3.078, "Q_barn": 0.02044, "natural_abundance_percent": 99.632, "tests_on_radicals": {"with s-like spin": {"all_electron_a_in_HSE06_MHz": 127, "VASP's_error_percent": {"HSE06": 2, "r²SCAN": 13, "PBEsol": 5}}, "with pure p spin": {"all_electron_a_in_HSE06_MHz": 26.2, "VASP's_error_percent": {"HSE06": 6, "r²SCAN": 67, "PBEsol": 22}}, "VASP's_error_in_b_in_HSE06_percent": 3}}, "²⁷Al": {"I": "5/2", "γ/2π_MHz/T": 11.103, "Q_barn": 0.1466, "natural_abundance_percent": 100.0, "tests_on_radicals": {"with s-like spin": {"all_electron_a_in_HSE06_MHz": 640, "VASP's_error_percent": {"HSE06": -1, "r²SCAN": -5, "PBEsol": 0}}, "with pure p spin": {"all_electron_a_in_HSE06_MHz": -118, "VASP's_error_percent": {"HSE06": 4, "r²SCAN": 11, "PBEsol": -4}}, "VASP's_error_in_b_in_HSE06_percent": 0}}}, "about_the_shells": "No symmetry was imposed on the runs. The approximate point group has those of the crystal's operations that keep the nearby atoms within 0.07 Å (0.2 Å in a flexible network, if its bonds match), and the main spins and their couplings within 15%, in HSE06 or on a mesh if one was run. Spins and tensors are averaged over it, since the supercell and its k-point often have less symmetry than the defect. Where they split like nuclei by more than that, the group found is too low. A shell is the nuclei of one element that lie about as far from the defect's middle and whose principal values match within about 5% of the largest, by symmetry or by chance. Its values are their mean, and its place, neighbours and axis are those of one of them. Only the defect's own atoms, those with the most spin and the most strongly coupled are given, and none that lies nearly as close to the defect's image in the next cell. The values are for one frozen structure, whose spin can be gathered on fewer atoms than ESR finds. A real centre that hops or tunnels between like distortions shows their average, and one on another of the host's sites may differ.", "approximate_point_group": "Cs", "shells": [{"nucleus": "⁸⁷Sr", "count": 1, "role": "the defect's own", "caution": "Some of these results are doubtful; see the notes after them.", "place_Å": "0.00 0.00 0.00", "from_the_nearest_atom_with_the_most_spin_Å": 2.3, "neighbours": "5 N at 2.26 to 2.93 Å", "spin_on_each_atom": {"HSE06": 0.15, "DD-PBE0": 0.15, "r²SCAN": 0.146, "PBEsol": 0.145, "PBEsol on the mesh": 0.143}, "spin_in_its_sphere_in_HSE06": {"s": 0.052, "p": 0.056, "d": 0.135, "f": 0.015}, "isotropic_a_MHz": {"HSE06": -37.2, "DD-PBE0": -36.6, "r²SCAN": -34.2, "PBEsol": -1.8, "PBEsol on the mesh": -5.57}, "axial_b_MHz": {"HSE06": 2.97, "DD-PBE0": 2.96, "r²SCAN": 2.35, "PBEsol": 1.6, "PBEsol on the mesh": 1.64}, "principal_values_in_HSE06_MHz": [-41.6, -38.7, -31.2], "axis_of_b_in_HSE06": "0.80 0.46 -0.39", "quadrupole_coupling_eQVzz/h_MHz": {"HSE06": -39.8, "DD-PBE0": -39.5, "r²SCAN": -25.2, "PBEsol": -3.22, "PBEsol on the mesh": -11.4}, "η_in_HSE06": 0.49, "notes_on_the_results": {"caution": ["Between the one k-point and the mesh, PBEsol differs by over a third in this shell's largest hyperfine coupling and quadrupole coupling, so every method is rough there."]}}, {"nucleus": "¹⁴N", "count": 3, "role": "the one with the most spin in HSE06", "place_Å": "0.11 -2.19 -0.71", "neighbours": "3 Al at 1.90 to 1.94 Å and 1 Sr at 2.30 Å", "spin_on_each_atom": {"HSE06": 0.751, "DD-PBE0": 0.748, "r²SCAN": 0.698, "PBEsol": 0.57, "PBEsol on the mesh": 0.575}, "spin_in_its_sphere_in_HSE06": {"s": 0.018, "p": 0.493}, "isotropic_a_MHz": {"HSE06": 8.04, "DD-PBE0": 7.79, "r²SCAN": 14.4, "PBEsol": 5.32, "PBEsol on the mesh": 5.31}, "core's_part_of_a_in_HSE06_MHz": -11.9, "axial_b_MHz": {"HSE06": 11.9, "DD-PBE0": 11.8, "r²SCAN": 11.3, "PBEsol": 8.83, "PBEsol on the mesh": 8.86}, "principal_values_in_HSE06_MHz": [31.8, -3.88, -3.76], "axis_of_b_in_HSE06": "-0.01 0.95 0.32", "quadrupole_coupling_eQVzz/h_MHz": {"HSE06": 5.05, "DD-PBE0": 5.03, "r²SCAN": 4.57, "PBEsol": 3.42, "PBEsol on the mesh": 3.41}, "η_in_HSE06": 0.02}, {"nucleus": "²⁷Al", "count": 4, "place_Å": "-1.54 -2.75 0.06", "from_the_nearest_atom_with_the_most_spin_Å": 1.91, "neighbours": "4 N at 1.84 to 1.91 Å", "spin_on_each_atom": {"HSE06": -0.005, "DD-PBE0": -0.005, "r²SCAN": -0.006, "PBEsol": -0.002, "PBEsol on the mesh": -0.002}, "spin_in_its_sphere_in_HSE06": {"s": -0.003, "p": -0.006, "d": 0.003}, "isotropic_a_MHz": {"HSE06": -9.04, "DD-PBE0": -8.98, "r²SCAN": -8.49, "PBEsol": -6.09, "PBEsol on the mesh": -6.35}, "axial_b_MHz": {"HSE06": 0.26, "DD-PBE0": 0.27, "r²SCAN": 0.19, "PBEsol": 0.2, "PBEsol on the mesh": 0.2}, "principal_values_in_HSE06_MHz": [-9.36, -9.24, -8.51], "axis_of_b_in_HSE06": "0.85 0.45 -0.28", "quadrupole_coupling_eQVzz/h_MHz": {"HSE06": -6.62, "DD-PBE0": -6.61, "r²SCAN": -6.1, "PBEsol": -5.68, "PBEsol on the mesh": -5.64}, "η_in_HSE06": 0.99}, {"nucleus": "²⁷Al", "count": 1, "place_Å": "1.76 1.02 2.61", "from_the_nearest_atom_with_the_most_spin_Å": 1.92, "neighbours": "4 N at 1.87 to 1.92 Å", "spin_on_each_atom": {"HSE06": -0.005, "DD-PBE0": -0.005, "r²SCAN": -0.005, "PBEsol": -0.001, "PBEsol on the mesh": -0.001}, "spin_in_its_sphere_in_HSE06": {"s": -0.003, "p": -0.006, "d": 0.003}, "isotropic_a_MHz": {"HSE06": -8.83, "DD-PBE0": -8.77, "r²SCAN": -8.29, "PBEsol": -6.38, "PBEsol on the mesh": -6.46}, "axial_b_MHz": {"HSE06": 0.3, "DD-PBE0": 0.3, "r²SCAN": 0.23, "PBEsol": 0.21, "PBEsol on the mesh": 0.22}, "principal_values_in_HSE06_MHz": [-9.23, -9.02, -8.23], "axis_of_b_in_HSE06": "0.81 0.47 0.36", "quadrupole_coupling_eQVzz/h_MHz": {"HSE06": 7.81, "DD-PBE0": 7.8, "r²SCAN": 7.1, "PBEsol": 6.46, "PBEsol on the mesh": 6.49}, "η_in_HSE06": 0.02}, {"nucleus": "²⁷Al", "count": 2, "place_Å": "-1.53 1.03 2.65", "from_the_nearest_atom_with_the_most_spin_Å": 1.92, "neighbours": "4 N at 1.85 to 1.92 Å", "spin_on_each_atom": {"HSE06": -0.005, "DD-PBE0": -0.005, "r²SCAN": -0.005, "PBEsol": -0.001, "PBEsol on the mesh": -0.001}, "spin_in_its_sphere_in_HSE06": {"s": -0.003, "p": -0.006, "d": 0.003}, "isotropic_a_MHz": {"HSE06": -8.69, "DD-PBE0": -8.64, "r²SCAN": -8.16, "PBEsol": -6.17, "PBEsol on the mesh": -6.25}, "axial_b_MHz": {"HSE06": 0.22, "DD-PBE0": 0.22, "r²SCAN": 0.17, "PBEsol": 0.2, "PBEsol on the mesh": 0.19}, "principal_values_in_HSE06_MHz": [-9.01, -8.81, -8.26], "axis_of_b_in_HSE06": "0.78 -0.49 -0.38", "quadrupole_coupling_eQVzz/h_MHz": {"HSE06": 7.32, "DD-PBE0": 7.31, "r²SCAN": 6.63, "PBEsol": 6.0, "PBEsol on the mesh": 6.03}, "η_in_HSE06": 0.49}, {"nucleus": "²⁷Al", "count": 2, "place_Å": "0.11 -1.81 -2.61", "from_the_nearest_atom_with_the_most_spin_Å": 1.94, "neighbours": "4 N at 1.85 to 1.94 Å", "spin_on_each_atom": {"HSE06": -0.001, "DD-PBE0": -0.001, "r²SCAN": -0.003, "PBEsol": 0.002, "PBEsol on the mesh": 0.002}, "spin_in_its_sphere_in_HSE06": {"s": -0.002, "p": -0.005, "d": 0.003}, "isotropic_a_MHz": {"HSE06": -6.85, "DD-PBE0": -6.8, "r²SCAN": -6.77, "PBEsol": -4.9, "PBEsol on the mesh": -5.1}, "axial_b_MHz": {"HSE06": 0.28, "DD-PBE0": 0.29, "r²SCAN": 0.22, "PBEsol": 0.21, "PBEsol on the mesh": 0.22}, "principal_values_in_HSE06_MHz": [-7.22, -7.05, -6.28], "axis_of_b_in_HSE06": "-0.03 -0.32 0.95", "quadrupole_coupling_eQVzz/h_MHz": {"HSE06": 9.75, "DD-PBE0": 9.74, "r²SCAN": 9.04, "PBEsol": 8.33, "PBEsol on the mesh": 8.31}, "η_in_HSE06": 0.51}, {"nucleus": "¹⁴N", "count": 1, "place_Å": "1.67 0.97 4.48", "from_the_nearest_atom_with_the_most_spin_Å": 2.78, "neighbours": "4 Al at 1.87 to 1.89 Å", "spin_on_each_atom": {"HSE06": 0.072, "DD-PBE0": 0.072, "r²SCAN": 0.081, "PBEsol": 0.09, "PBEsol on the mesh": 0.09}, "spin_in_its_sphere_in_HSE06": {"s": 0.003, "p": 0.053}, "isotropic_a_MHz": {"HSE06": 1.35, "DD-PBE0": 1.32, "r²SCAN": 1.88, "PBEsol": 0.84, "PBEsol on the mesh": 0.77}, "core's_part_of_a_in_HSE06_MHz": -1.3, "axial_b_MHz": {"HSE06": 1.36, "DD-PBE0": 1.37, "r²SCAN": 1.51, "PBEsol": 1.58, "PBEsol on the mesh": 1.57}, "principal_values_in_HSE06_MHz": [4.08, -0.01, 0.0], "axis_of_b_in_HSE06": "0.52 0.30 0.80", "quadrupole_coupling_eQVzz/h_MHz": {"HSE06": 0.26, "DD-PBE0": 0.27, "r²SCAN": 0.32, "PBEsol": 0.42, "PBEsol on the mesh": 0.38}, "η_in_HSE06": 0.55}, {"nucleus": "¹⁴N", "count": 2, "place_Å": "1.68 -4.47 -0.56", "from_the_nearest_atom_with_the_most_spin_Å": 2.78, "neighbours": "4 Al at 1.85 to 1.91 Å", "spin_on_each_atom": {"HSE06": 0.059, "DD-PBE0": 0.059, "r²SCAN": 0.066, "PBEsol": 0.074, "PBEsol on the mesh": 0.073}, "spin_in_its_sphere_in_HSE06": {"s": 0.002, "p": 0.044}, "isotropic_a_MHz": {"HSE06": 1.37, "DD-PBE0": 1.35, "r²SCAN": 1.76, "PBEsol": 0.85, "PBEsol on the mesh": 0.8}, "core's_part_of_a_in_HSE06_MHz": -1.08, "axial_b_MHz": {"HSE06": 1.13, "DD-PBE0": 1.13, "r²SCAN": 1.23, "PBEsol": 1.25, "PBEsol on the mesh": 1.25}, "principal_values_in_HSE06_MHz": [3.63, 0.26, 0.22], "axis_of_b_in_HSE06": "-0.57 0.82 -0.05", "quadrupole_coupling_eQVzz/h_MHz": {"HSE06": 0.11, "DD-PBE0": 0.11, "r²SCAN": 0.12, "PBEsol": 0.14, "PBEsol on the mesh": 0.14}, "η_in_HSE06": 0.99}], "agreement_between_methods": {"about": "Each is against HSE06. The overlap is 1 − Σ|s − s′|/Σ(|s| + |s′|) over all atoms, and is 1 where their spins are the same. The counts and the mean are over the shells above that have a principal value of 5 MHz or more in HSE06, and the mean is of the changes' sizes, in the principal value whose axis lies nearest to that of HSE06's largest. DD-PBE0 has nearly HSE06's share of exact exchange in this host, so their agreement is little test.", "DD-PBE0": {"overlap_of_the_atoms'_spins": 1.0, "shells_with_the_same_sign_of_a": "6 of 6", "same_strongest_shell": true, "mean_change_in_the_largest_principal_value_percent": 1}, "r²SCAN": {"overlap_of_the_atoms'_spins": 0.94, "shells_with_the_same_sign_of_a": "6 of 6", "same_strongest_shell": true, "mean_change_in_the_largest_principal_value_percent": 8}, "PBEsol": {"overlap_of_the_atoms'_spins": 0.82, "shells_with_the_same_sign_of_a": "6 of 6", "same_strongest_shell": false, "mean_change_in_the_largest_principal_value_percent": 39}}, "host_crystal": {"space_group": "P6_3mc", "primitive_cell_Å": ["3.1071 0.0000 0.0000", "-1.5536 2.6908 0.0000", "0.0000 0.0000 4.9789"], "supercell_matrix": [[-4, 0, 0], [1, -2, 2], [2, 5, 0]], "nearest_image_Å": 12.4}, "run_times": ["a rough start in PBEsol or PBEsol+U, an HSE06 relaxation, and the couplings in HSE06 and then in the three other methods, and in PBEsol on a mesh, in VASP (160 atoms): 2,454 s on 16 vCPUs (Intel Xeon).", "a rough start in PBEsol or PBEsol+U and an HSE06 relaxation of the other state, in VASP (160 atoms): 1,475 s on 16 vCPUs (AMD EPYC)."]}